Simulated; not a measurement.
{"formula": "LaYPdAu", "space_group": "F-43m", "property": "plasma frequency and Fermi velocity", "method": {"name": "r²SCAN", "program": "The DFT code and BoltzTraP2 26.3.1", "known_error": "In our tests on 28 metals, its plasma frequencies missed the measured ones by 13% in the median and were mostly too high, most of all in the magnets Fe and FeSn, at 1.7 and 2.6 times the measured."}, "notes": ["BoltzTraP2 interpolated the bands from 195 irreducible k-points. The sums over the Fermi surface are at 300 K, without spin–orbit coupling. The plasma frequency is Drude's, unscreened. All electrons are taken to have one mean free path λ, which isn't calculated. Correlations that make electrons heavier are left out."], "values": {"plasma_frequency_eV": 5.01, "rms_fermi_velocity_1e5_m_per_s": 5.51, "resistivity_times_mean_free_path_1e-16_ohm_m2": 11.5}, "structure": {"cell": {"a": 7.283}, "sites": [["La", "4a", 0, 0, 0], ["Y", "4b", 0.5, 0.5, 0.5], ["Pd", "4c", 0.25, 0.25, 0.25], ["Au", "4d", 0.75, 0.75, 0.75]], "relaxed_in": "r²SCAN", "starting_structure": "a calculated one from the Alexandria database"}, "ground_state": {"method": "r²SCAN", "program": "dft", "energy_above_hull_meV_per_atom": 102, "magnetic_order": "none"}, "notes_on_the_results": {"notes": ["On their own k-mesh, these sums have 0.76 states per eV and atom at the Fermi level."]}, "run_times": {"this_property": ["r²SCAN single point with band energies, 5 runs (4 atoms, 8×8×8 k-mesh): from 8 s (bands at 195 k-points) to 26 s (bands at 320 k-points) on 4 vCPUs, summing to 83 s.", "BoltzTraP2, band interpolation and Boltzmann transport, 3 runs (4 atoms, 4 bands): from 6 s (84 irreducible k-points) to 7 s (195 irreducible k-points) on 4 vCPUs (AMD EPYC), summing to 20 s.", "Together these used 6.9 vCPU-minutes."]}}